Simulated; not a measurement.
{"formula": "AgInO(SeO4)", "space_group": "C2/c", "property": "Bader charges", "method": {"name": "r²SCAN, with Bader's analysis of the density", "program": "our DFT code", "known_error": "In our tests on over 100 crystals, our DFT code's and VASP's mean charges of an element differed by 0.01 e in the median, and by about 0.3 e at most, in perchlorates, where our DFT code's match a calculation with all the electrons."}, "notes": ["Sites are numbered by element in the order of the structure's list, and are given only where an element's atoms differ by 0.05 e or more.", "A Bader charge is not an oxidation state: in a salt it's usually smaller, and in an alloy it also counts how the atoms share the space.", "Our own script averages the atoms' charges, and gives any maximum of the density on a bond between two like atoms of a non-metal or metalloid to those atoms.", "The remaining notes are on the crystal's structure and ground state.", "r²SCAN puts Cu's and Ag's filled d levels too high, so such a compound's gap is typically 0.8 to 1.5 eV too narrow, and can close."], "structure": {"cell": {"a": 7.292, "b": 9.23, "c": 7.339, "beta": 114.29}, "sites": [["Ag", "4e", 0, 0.3261, 0.25], ["In", "4a", 0, 0, 0], ["Se", "4e", 0, 0.6719, 0.25], ["O", "4e", 0, 0.0844, 0.25], ["O", "8f", 0.1031, 0.2256, 0.6331], ["O", "8f", 0.1683, 0.436, 0.9147]], "relaxed_in": "r²SCAN", "starting_structure": "a calculated one from the Alexandria database"}, "values": {"mean_charges_e": {"Ag": 0.73, "In": 2.02, "Se": 2.95, "O": -1.14}, "charges_of_unlike_sites_e": {"O1": -1.2, "O2": -1.12, "O3": -1.13}, "mean_basin_volumes_Å3": {"Ag": 19.3, "In": 12.2, "Se": 8.3, "O": 14.5}}, "ground_state": {"method": "r²SCAN", "program": "our DFT code", "energy_above_hull_meV_per_atom": 47, "magnetic_order": "none"}, "run_times": {"this_property": ["Our DFT code, r²SCAN single point with Bader charges (16 atoms, 175 k-points): 10 s on 16 vCPUs (AMD EPYC)."]}}